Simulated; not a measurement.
{"formula": "Ba2SrMg2In2", "space_group": "R-3m", "property": "Bader charges", "method": {"name": "r²SCAN, with Bader's analysis of the density", "program": "our DFT code", "known_error": "In our tests on over 100 crystals, our DFT code's and VASP's mean charges of an element differed by 0.01 e in the median, and by about 0.3 e at most, in perchlorates, where our DFT code's match a calculation with all the electrons."}, "notes": ["A Bader charge is not an oxidation state: in a salt it's usually smaller, and in an alloy it also counts how the atoms share the space.", "Our own script averages the atoms' charges, and gives any maximum of the density on a bond between two like atoms of a non-metal or metalloid to those atoms.", "Electrons between the atoms, as in an electride, count as an atom's unless the density has a maximum there."], "caution": "The crystal's structure or ground state is in some doubt; see the notes after the results.", "values": {"mean_charges_e": {"Ba": 0.94, "Sr": 1.26, "Mg": 0.99, "In": -2.57}, "mean_basin_volumes_Å3": {"Ba": 36.4, "Sr": 22.3, "Mg": 15.7, "In": 59.7}}, "structure": {"cell": {"a": 5.258, "c": 30.831}, "sites": [["Ba", "6c", 0, 0, 0.1271], ["Sr", "3a", 0, 0, 0], ["Mg", "6c", 0, 0, 0.3894], ["In", "6c", 0, 0, 0.2653]], "relaxed_in": "r²SCAN", "starting_structure": "a calculated one from the Alexandria database"}, "ground_state": {"method": "r²SCAN", "program": "our DFT code", "energy_above_hull_meV_per_atom": 44, "magnetic_order": "none"}, "notes_on_the_results": {"notes": ["The remaining notes are on the crystal's structure and ground state.", "Started from a learned potential's guess instead, DFT relaxes the crystal into another form, with space group R-3m and 39.23 Å³ per atom, which is 6 meV per atom lower, and which the energy above the hull doesn't count."]}, "run_times": {"this_property": ["Our DFT code, r²SCAN single point with Bader charges (7 atoms, 400 k-points): 22 s on 4 vCPUs (AMD EPYC)."]}}